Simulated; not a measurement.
{"material": "amorphous ErScO₃ on GaN", "family": "amorphous insulators on GaN and silicon carbide", "design": {"channel": "GaN", "host": "Sc", "guest": "Er", "share": 0.5, "nitrogen": 0}, "what": "one periodic stack of amorphous ErScO₃ and GaN(0001), with two interfaces", "formula": "Er21Ga120Sc21H18N120O72", "method": "Quenched from the melt with the learned potential PET-MAD, and partly relaxed in r²SCAN (our DFT code) with the channel's inner planes held. The barriers use this stack's line-up, HSE06 edges for the channel, and dielectric-dependent PBE0 edges for the vibrating glass. The channel is two mirrored halves, whose backs are capped with hydrogen and face each other across a gap.", "check_against_measurements": {"summary": "Barriers for holes were compared with 18 photoemission values from three groups, mostly of simple oxides on GaN. A change of insulator within one group's values was 0.63 eV off, against 1.03 eV for predicting no change, but among the metal oxides alone it was hardly better than predicting no change. Barriers for electrons failed the same check (1.6 eV off, no better than no change), and oxynitrides, the interface's own dipole and the other properties are unchecked.", "properties": {"barrier for holes": {"bar": "missed, with an error in a change of 0.63 eV, where 0.5 was allowed and predicting no change gives 1.03", "least_change_taken_as_resolved": "0.65 eV"}}, "failed": {"barrier for electrons": "an error in a change of 1.63 eV, against a bar of 0.50 and 1.60 for predicting no change"}}, "known_limit": "Against 12 measured cases on GaN and SiC, ten of this method's conduction edges were within about 0.8 eV, as often high as low. MgO's was about 3 eV too low, and that of an oxide of Al and Ti 1.5 eV too high. So a change in the barrier for electrons between insulators was no better than predicting none. Where our DFT code holds a lanthanide's 4f shell in the core, it uses pslibrary's PAW files with an added f projector. That projector was set by agreement with VASP, so a repeat in VASP isn't wholly independent.", "caveats": ["The learned potential treated Er as Y. DFT has Er with its 4f shell in the core, so the edges leave out any 4f levels.", "By our own rule, a cell is partly crystallised if its cations' strongest Bragg peak is over half a perfect crystal's. Glassy ones have 0.15 to 0.4 of it, and some lie between.", "The hybrid's gaps of these glasses can miss those of real films by about 2 eV either way. Silica's is 9.9 eV against a measured 8.9 (Afanas'ev and Stesmans, 2000), and MgO's barriers on GaN are 2.3 eV for holes and 0.1 for electrons, against a measured 1.2 and 2.8 (Supardan and colleagues, 2019)."], "quench_ps": 13.8, "partly_crystallised": false, "strongest_bragg_peak_of_the_cations": 0.229, "barriers_ev": {"electrons": 0.91, "holes": 1.605}, "r2scan_gap_at_one_k_point_ev": 2.346, "largest_force_left_ev_angstrom": 0.068, "structure_from_learned_potential": {"lattice_angstrom": [[9.567, 5.524, 0.0], [-9.567, 5.524, 0.0], [0.0, 0.0, 45.36]], "sites_fractional": [["Ga", 0.9959, 0.5, 0.6196], ["Ga", 0.1603, 0.8288, 0.617], ["Ga", 0.0029, 0.0003, 0.6181], ["Ga", 0.1656, 0.3338, 0.6208], ["Ga", 0.3291, 0.664, 0.6169], ["Ga", 0.3358, 0.1697, 0.6185], ["Ga", 0.501, 0.5056, 0.6165], ["Ga", 0.671, 0.8355, 0.619], ["Ga", 0.5006, 0.0037, 0.6161], ["Ga", 0.6674, 0.335, 0.6175], ["Ga", 0.8309, 0.669, 0.6208], ["Ga", 0.8337, 0.1633, 0.6208], ["N", 0.162, 0.6632, 0.6036], ["N", 0.3296, 0.9995, 0.6043], ["N", 0.1688, 0.1701, 0.6049], ["N", 0.3292, 0.498, 0.604], ["N", 0.5009, 0.8329, 0.605], ["N", 0.5003, 0.3359, 0.6041], ["N", 0.6685, 0.6704, 0.6039], ["N", 0.835, 0.0007, 0.6045], ["N", 0.6715, 0.1689, 0.6041], ["N", 0.8338, 0.5043, 0.6049], ["N", 0.9953, 0.831, 0.6039], ["N", 0.9986, 0.3335, 0.6062], ["Ga", 0.1655, 0.6656, 0.561], ["Ga", 0.3324, 0.0001, 0.5611], ["Ga", 0.167, 0.1676, 0.5617], ["Ga", 0.332, 0.499, 0.5612], ["Ga", 0.5007, 0.8329, 0.5614], ["Ga", 0.5, 0.3335, 0.5611], ["Ga", 0.6679, 0.6677, 0.5612], ["Ga", 0.8335, 0.0004, 0.5616], ["Ga", 0.6686, 0.1675, 0.5613], ["Ga", 0.8341, 0.5015, 0.5618], ["Ga", 0.9985, 0.8325, 0.5613], ["Ga", 0.9999, 0.3333, 0.5624], ["N", 0.0, 0.5, 0.5472], ["N", 0.1667, 0.8333, 0.5472], ["N", 0.0, 0.0, 0.5472], ["N", 0.1667, 0.3333, 0.5472], ["N", 0.3333, 0.6667, 0.5472], ["N", 0.3333, 0.1667, 0.5472], ["N", 0.5, 0.5, 0.5472], ["N", 0.6667, 0.8333, 0.5472], ["N", 0.5, 0.0, 0.5472], ["N", 0.6667, 0.3333, 0.5472], ["N", 0.8333, 0.6667, 0.5472], ["N", 0.8333, 0.1667, 0.5472], ["Ga", 0.0, 0.5, 0.504], ["Ga", 0.1667, 0.8333, 0.504], ["Ga", 0.0, 0.0, 0.504], ["Ga", 0.1667, 0.3333, 0.504], ["Ga", 0.3333, 0.6667, 0.504], ["Ga", 0.3333, 0.1667, 0.504], ["Ga", 0.5, 0.5, 0.504], ["Ga", 0.6667, 0.8333, 0.504], ["Ga", 0.5, 0.0, 0.504], ["Ga", 0.6667, 0.3333, 0.504], ["Ga", 0.8333, 0.6667, 0.504], ["Ga", 0.8333, 0.1667, 0.504], ["N", 0.1667, 0.6667, 0.4899], ["N", 0.3333, 1.0, 0.4899], ["N", 0.1667, 0.1667, 0.4899], ["N", 0.3333, 0.5, 0.4899], ["N", 0.5, 0.8333, 0.4899], ["N", 0.5, 0.3333, 0.4899], ["N", 0.6667, 0.6667, 0.4899], ["N", 0.8333, 1.0, 0.4899], ["N", 0.6667, 0.1667, 0.4899], ["N", 0.8333, 0.5, 0.4899], ["N", 0.0, 0.8333, 0.4899], ["N", 1.0, 0.3333, 0.4899], ["Ga", 0.1667, 0.6667, 0.4468], ["Ga", 0.3333, 1.0, 0.4468], ["Ga", 0.1667, 0.1667, 0.4468], ["Ga", 0.3333, 0.5, 0.4468], ["Ga", 0.5, 0.8333, 0.4468], ["Ga", 0.5, 0.3333, 0.4468], ["Ga", 0.6667, 0.6667, 0.4468], ["Ga", 0.8333, 1.0, 0.4468], ["Ga", 0.6667, 0.1667, 0.4468], ["Ga", 0.8333, 0.5, 0.4468], ["Ga", 0.0, 0.8333, 0.4468], ["Ga", 1.0, 0.3333, 0.4468], ["N", 0.0, 0.5, 0.4327], ["N", 0.1667, 0.8333, 0.4327], ["N", 0.0, 0.0, 0.4327], ["N", 0.1667, 0.3333, 0.4327], ["N", 0.3333, 0.6667, 0.4327], ["N", 0.3333, 0.1667, 0.4327], ["N", 0.5, 0.5, 0.4327], ["N", 0.6667, 0.8333, 0.4327], ["N", 0.5, 0.0, 0.4327], ["N", 0.6667, 0.3333, 0.4327], ["N", 0.8333, 0.6667, 0.4327], ["N", 0.8333, 0.1667, 0.4327], ["Ga", 0.0, 0.5, 0.3895], ["Ga", 0.1667, 0.8333, 0.3895], ["Ga", 0.0, 0.0, 0.3895], ["Ga", 0.1667, 0.3333, 0.3895], ["Ga", 0.3333, 0.6667, 0.3895], ["Ga", 0.3333, 0.1667, 0.3895], ["Ga", 0.5, 0.5, 0.3895], ["Ga", 0.6667, 0.8333, 0.3895], ["Ga", 0.5, 0.0, 0.3895], ["Ga", 0.6667, 0.3333, 0.3895], ["Ga", 0.8333, 0.6667, 0.3895], ["Ga", 0.8333, 0.1667, 0.3895], ["N", 0.1667, 0.6667, 0.3754], ["N", 0.3333, 1.0, 0.3754], ["N", 0.1667, 0.1667, 0.3754], ["N", 0.3333, 0.5, 0.3754], ["N", 0.5, 0.8333, 0.3754], ["N", 0.5, 0.3333, 0.3754], ["N", 0.6667, 0.6667, 0.3754], ["N", 0.8333, 1.0, 0.3754], ["N", 0.6667, 0.1667, 0.3754], ["N", 0.8333, 0.5, 0.3754], ["N", 0.0, 0.8333, 0.3754], ["N", 1.0, 0.3333, 0.3754], ["H", 0.3333, 1.0, 0.3529], ["H", 0.1667, 0.1667, 0.3529], ["H", 0.3333, 0.5, 0.3529], ["H", 0.5, 0.8333, 0.3529], ["H", 0.6667, 0.6667, 0.3529], ["H", 0.6667, 0.1667, 0.3529], ["H", 0.8333, 0.5, 0.3529], ["H", 0.0, 0.8333, 0.3529], ["H", 1.0, 0.3333, 0.3529], ["Ga", 0.0047, 0.501, 0.002], ["Ga", 0.1706, 0.8399, 0.9979], ["Ga", 0.0041, 0.0007, 0.9984], ["Ga", 0.1681, 0.3321, 0.9991], ["Ga", 0.3371, 0.6701, 0.9995], ["Ga", 0.3426, 0.1711, 0.0016], ["Ga", 0.5039, 0.5009, 0.0015], ["Ga", 0.6726, 0.8324, 0.999], ["Ga", 0.5027, 0.9996, 0.9978], ["Ga", 0.6749, 0.3327, 0.0012], ["Ga", 0.8405, 0.6628, 0.0004], ["Ga", 0.8347, 0.166, 0.9991], ["N", 0.172, 0.6733, 0.0135], ["N", 0.3388, 0.0015, 0.014], ["N", 0.1704, 0.1669, 0.0134], ["N", 0.3344, 0.501, 0.0136], ["N", 0.5052, 0.8338, 0.0131], ["N", 0.5086, 0.3369, 0.0151], ["N", 0.6731, 0.6665, 0.0142], ["N", 0.8379, 0.0002, 0.0132], ["N", 0.6678, 0.1631, 0.014], ["N", 0.8378, 0.4981, 0.0157], ["N", 0.0042, 0.836, 0.0137], ["N", 0.0016, 0.3308, 0.0144], ["Ga", 0.1678, 0.6685, 0.0568], ["Ga", 0.3342, 0.9996, 0.0568], ["Ga", 0.1666, 0.1664, 0.0568], ["Ga", 0.333, 0.5001, 0.0569], ["Ga", 0.5011, 0.8339, 0.0565], ["Ga", 0.5015, 0.3339, 0.0577], ["Ga", 0.6679, 0.6671, 0.0571], ["Ga", 0.8341, 0.0, 0.0565], ["Ga", 0.6665, 0.1655, 0.0569], ["Ga", 0.8336, 0.4999, 0.0579], ["Ga", 0.0011, 0.8342, 0.0567], ["Ga", 0.9999, 0.3323, 0.0571], ["N", 0.0, 0.5, 0.0714], ["N", 0.1667, 0.8333, 0.0714], ["N", 0.0, 0.0, 0.0714], ["N", 0.1667, 0.3333, 0.0714], ["N", 0.3333, 0.6667, 0.0714], ["N", 0.3333, 0.1667, 0.0714], ["N", 0.5, 0.5, 0.0714], ["N", 0.6667, 0.8333, 0.0714], ["N", 0.5, 0.0, 0.0714], ["N", 0.6667, 0.3333, 0.0714], ["N", 0.8333, 0.6667, 0.0714], ["N", 0.8333, 0.1667, 0.0714], ["Ga", 0.0, 0.5, 0.1145], ["Ga", 0.1667, 0.8333, 0.1145], ["Ga", 0.0, 0.0, 0.1145], ["Ga", 0.1667, 0.3333, 0.1145], ["Ga", 0.3333, 0.6667, 0.1145], ["Ga", 0.3333, 0.1667, 0.1145], ["Ga", 0.5, 0.5, 0.1145], ["Ga", 0.6667, 0.8333, 0.1145], ["Ga", 0.5, 0.0, 0.1145], ["Ga", 0.6667, 0.3333, 0.1145], ["Ga", 0.8333, 0.6667, 0.1145], ["Ga", 0.8333, 0.1667, 0.1145], ["N", 0.1667, 0.6667, 0.1286], ["N", 0.3333, 1.0, 0.1286], ["N", 0.1667, 0.1667, 0.1286], ["N", 0.3333, 0.5, 0.1286], ["N", 0.5, 0.8333, 0.1286], ["N", 0.5, 0.3333, 0.1286], ["N", 0.6667, 0.6667, 0.1286], ["N", 0.8333, 1.0, 0.1286], ["N", 0.6667, 0.1667, 0.1286], ["N", 0.8333, 0.5, 0.1286], ["N", 0.0, 0.8333, 0.1286], ["N", 1.0, 0.3333, 0.1286], ["Ga", 0.1667, 0.6667, 0.1718], ["Ga", 0.3333, 1.0, 0.1718], ["Ga", 0.1667, 0.1667, 0.1718], ["Ga", 0.3333, 0.5, 0.1718], ["Ga", 0.5, 0.8333, 0.1718], ["Ga", 0.5, 0.3333, 0.1718], ["Ga", 0.6667, 0.6667, 0.1718], ["Ga", 0.8333, 1.0, 0.1718], ["Ga", 0.6667, 0.1667, 0.1718], ["Ga", 0.8333, 0.5, 0.1718], ["Ga", 0.0, 0.8333, 0.1718], ["Ga", 1.0, 0.3333, 0.1718], ["N", 0.0, 0.5, 0.1859], ["N", 0.1667, 0.8333, 0.1859], ["N", 0.0, 0.0, 0.1859], ["N", 0.1667, 0.3333, 0.1859], ["N", 0.3333, 0.6667, 0.1859], ["N", 0.3333, 0.1667, 0.1859], ["N", 0.5, 0.5, 0.1859], ["N", 0.6667, 0.8333, 0.1859], ["N", 0.5, 0.0, 0.1859], ["N", 0.6667, 0.3333, 0.1859], ["N", 0.8333, 0.6667, 0.1859], ["N", 0.8333, 0.1667, 0.1859], ["Ga", 0.0, 0.5, 0.229], ["Ga", 0.1667, 0.8333, 0.229], ["Ga", 0.0, 0.0, 0.229], ["Ga", 0.1667, 0.3333, 0.229], ["Ga", 0.3333, 0.6667, 0.229], ["Ga", 0.3333, 0.1667, 0.229], ["Ga", 0.5, 0.5, 0.229], ["Ga", 0.6667, 0.8333, 0.229], ["Ga", 0.5, 0.0, 0.229], ["Ga", 0.6667, 0.3333, 0.229], ["Ga", 0.8333, 0.6667, 0.229], ["Ga", 0.8333, 0.1667, 0.229], ["N", 0.1667, 0.6667, 0.2431], ["N", 0.3333, 1.0, 0.2431], ["N", 0.1667, 0.1667, 0.2431], ["N", 0.3333, 0.5, 0.2431], ["N", 0.5, 0.8333, 0.2431], ["N", 0.5, 0.3333, 0.2431], ["N", 0.6667, 0.6667, 0.2431], ["N", 0.8333, 1.0, 0.2431], ["N", 0.6667, 0.1667, 0.2431], ["N", 0.8333, 0.5, 0.2431], ["N", 0.0, 0.8333, 0.2431], ["N", 1.0, 0.3333, 0.2431], ["H", 0.3333, 1.0, 0.2656], ["H", 0.1667, 0.1667, 0.2656], ["H", 0.3333, 0.5, 0.2656], ["H", 0.5, 0.8333, 0.2656], ["H", 0.6667, 0.6667, 0.2656], ["H", 0.6667, 0.1667, 0.2656], ["H", 0.8333, 0.5, 0.2656], ["H", 0.0, 0.8333, 0.2656], ["H", 1.0, 0.3333, 0.2656], ["O", 0.3133, 0.6743, 0.6573], ["O", 0.1148, 0.7418, 0.7999], ["O", 0.6836, 0.8441, 0.6612], ["O", 0.4972, 0.5333, 0.6564], ["O", 0.9702, 0.3903, 0.8474], ["Er", 0.3625, 0.3629, 0.6829], ["O", 0.5005, 0.9883, 0.9569], ["Sc", 0.6035, 0.8138, 0.7453], ["O", 0.7996, 0.0699, 0.8977], ["O", 0.3916, 0.7746, 0.7558], ["O", 0.1651, 0.8624, 0.7476], ["O", 0.2944, 0.3605, 0.7311], ["O", 0.5215, 0.5099, 0.8537], ["Sc", 0.0033, 0.5873, 0.8286], ["O", 0.5081, 0.0174, 0.6561], ["O", 0.8164, 0.5403, 0.8405], ["Sc", 0.6633, 0.0915, 0.9295], ["Sc", 0.1668, 0.6725, 0.6814], ["Sc", 0.8156, 0.2259, 0.8699], ["O", 0.9314, 0.1614, 0.7227], ["O", 0.2132, 0.5381, 0.7804], ["O", 0.6142, 0.1794, 0.8417], ["O", 0.013, 0.0029, 0.9559], ["Sc", 0.7553, 0.1504, 0.7439], ["O", 0.4854, 0.6775, 0.7094], ["Sc", 0.3789, 0.9435, 0.7421], ["O", 0.143, 0.142, 0.902], ["Sc", 0.1643, 0.4976, 0.9384], ["Er", 0.5031, 0.6516, 0.9332], ["O", 0.5026, 0.8188, 0.8231], ["Er", 0.1224, 0.9812, 0.872], ["O", 0.3093, 0.8558, 0.7012], ["O", 0.8544, 0.1483, 0.6616], ["O", 0.9313, 0.6408, 0.7251], ["O", 0.1531, 0.6389, 0.9058], ["O", 0.679, 0.8125, 0.9587], ["Sc", 0.9516, 0.8288, 0.7345], ["Er", 0.8043, 0.4983, 0.6893], ["O", 0.7398, 0.7836, 0.8329], ["O", 0.7831, 0.3022, 0.7127], ["O", 0.5181, 0.6286, 0.7653], ["Sc", 0.881, 0.9963, 0.6849], ["O", 0.0597, 0.0078, 0.7128], ["Er", 0.6383, 0.8906, 0.8674], ["Sc", 0.545, 0.3623, 0.9404], ["O", 0.3103, 0.5081, 0.9032], ["O", 0.9424, 0.8051, 0.8908], ["O", 0.1525, 0.3294, 0.9584], ["O", 0.6965, 0.2513, 0.9011], ["Sc", 0.5965, 0.0329, 0.8073], ["O", 0.5684, 0.4279, 0.7918], ["O", 0.9824, 0.9338, 0.771], ["Er", 0.2076, 0.9884, 0.6843], ["Sc", 0.1747, 0.9401, 0.7883], ["Er", 0.7023, 0.3606, 0.8104], ["O", 0.3326, 0.1694, 0.8508], ["O", 0.4544, 0.2706, 0.9036], ["Sc", 0.1546, 0.5068, 0.876], ["O", 0.1317, 0.8053, 0.6571], ["O", 0.5877, 0.4581, 0.708], ["O", 0.0843, 0.0029, 0.8249], ["Er", 0.4719, 0.3343, 0.7502], ["O", 0.0173, 0.5008, 0.962], ["O", 0.1922, 0.8839, 0.9577], ["O", 0.171, 0.3392, 0.6623], ["O", 0.8216, 0.151, 0.9585], ["O", 0.7162, 0.9779, 0.7742], ["O", 0.6593, 0.1933, 0.777], ["O", 0.2821, 0.9883, 0.9009], ["O", 0.5115, 0.9591, 0.8952], ["Er", 0.4914, 0.8423, 0.6802], ["O", 0.0493, 0.21, 0.7931], ["Er", 0.8757, 0.9799, 0.808], ["Sc", 0.2164, 0.0616, 0.9373], ["O", 0.8727, 0.654, 0.961], ["Er", 0.8454, 0.7938, 0.9342], ["Er", 0.5546, 0.6124, 0.8123], ["O", 0.6717, 0.3379, 0.6574], ["Sc", 0.3187, 0.7477, 0.8026], ["O", 0.4107, 0.1378, 0.7217], ["Er", 0.7363, 0.6342, 0.8716], ["Er", 0.3177, 0.8404, 0.9266], ["Sc", 0.232, 0.2055, 0.8178], ["Er", 0.988, 0.1711, 0.9286], ["O", 0.2778, 0.1647, 0.7772], ["O", 0.7057, 0.5332, 0.9151], ["O", 0.3358, 0.6715, 0.9572], ["Sc", 0.3295, 0.566, 0.7422], ["O", 0.0036, 0.3608, 0.9062], ["O", 0.9337, 0.4613, 0.7924], ["O", 0.7997, 0.6576, 0.6615], ["O", 0.5008, 0.4957, 0.9606], ["O", 0.349, 0.1792, 0.6602], ["Sc", 0.4814, 0.137, 0.879], ["Er", 0.9953, 0.3306, 0.6891], ["Er", 0.0637, 0.6108, 0.7564], ["O", 0.7721, 0.0676, 0.8363], ["O", 0.2014, 0.6176, 0.8378], ["Er", 0.103, 0.1611, 0.749], ["O", 0.6899, 0.3328, 0.9601], ["O", 0.3675, 0.1973, 0.9613], ["Sc", 0.644, 0.6612, 0.686], ["O", 0.6568, 0.7544, 0.8986], ["O", 0.9888, 0.5006, 0.6622], ["O", 0.0183, 0.9961, 0.658], ["O", 0.2177, 0.3602, 0.8395], ["O", 0.7726, 0.8236, 0.7174], ["Er", 0.8621, 0.4742, 0.9302], ["Sc", 0.0914, 0.3928, 0.8113], ["Er", 0.5738, 0.175, 0.6887], ["O", 0.1441, 0.537, 0.7178], ["O", 0.3803, 0.958, 0.7918], ["O", 0.5931, 0.9994, 0.7202], ["Er", 0.3465, 0.3525, 0.8785]]}, "structure_after_r2scan": {"lattice_angstrom": [[9.567, 5.524, 0.0], [-9.567, 5.524, 0.0], [0.0, 0.0, 45.36]], "sites_fractional": [["Ga", 0.9944, 0.4987, 0.62], ["Ga", 0.1594, 0.8285, 0.6175], ["Ga", 0.0019, 0.9991, 0.6187], ["Ga", 0.1649, 0.3337, 0.6212], ["Ga", 0.3295, 0.6646, 0.6174], ["Ga", 0.3345, 0.1684, 0.6193], ["Ga", 0.4995, 0.5044, 0.6173], ["Ga", 0.6692, 0.8346, 0.6197], ["Ga", 0.5005, 0.0028, 0.6171], ["Ga", 0.6662, 0.334, 0.6183], ["Ga", 0.8293, 0.6672, 0.6215], ["Ga", 0.8334, 0.1625, 0.6211], ["N", 0.1614, 0.6626, 0.6042], ["N", 0.3297, 0.9992, 0.6049], ["N", 0.168, 0.1694, 0.6054], ["N", 0.3287, 0.498, 0.6043], ["N", 0.5007, 0.8331, 0.6051], ["N", 0.499, 0.3348, 0.6047], ["N", 0.6673, 0.6694, 0.6046], ["N", 0.8341, 0.9995, 0.605], ["N", 0.6706, 0.1682, 0.6046], ["N", 0.8325, 0.5032, 0.6053], ["N", 0.9941, 0.8298, 0.6043], ["N", 0.998, 0.333, 0.6065], ["Ga", 0.1654, 0.6656, 0.5613], ["Ga", 0.3325, 0.0001, 0.5615], ["Ga", 0.167, 0.1676, 0.562], ["Ga", 0.332, 0.499, 0.5614], ["Ga", 0.5007, 0.8332, 0.5616], ["Ga", 0.4998, 0.3333, 0.5615], ["Ga", 0.6678, 0.6677, 0.5616], ["Ga", 0.8334, 0.0001, 0.5619], ["Ga", 0.6684, 0.1674, 0.5616], ["Ga", 0.8338, 0.5014, 0.562], ["Ga", 0.9982, 0.8323, 0.5616], ["Ga", 0.9998, 0.3333, 0.5625], ["N", 0.0, 0.5, 0.5472], ["N", 0.1667, 0.8333, 0.5472], ["N", 0.0, 0.0, 0.5472], ["N", 0.1667, 0.3333, 0.5472], ["N", 0.3333, 0.6667, 0.5472], ["N", 0.3333, 0.1667, 0.5472], ["N", 0.5, 0.5, 0.5472], ["N", 0.6667, 0.8333, 0.5472], ["N", 0.5, 0.0, 0.5472], ["N", 0.6667, 0.3333, 0.5472], ["N", 0.8333, 0.6667, 0.5472], ["N", 0.8333, 0.1667, 0.5472], ["Ga", 0.0, 0.5, 0.504], ["Ga", 0.1667, 0.8333, 0.504], ["Ga", 0.0, 0.0, 0.504], ["Ga", 0.1667, 0.3333, 0.504], ["Ga", 0.3333, 0.6667, 0.504], ["Ga", 0.3333, 0.1667, 0.504], ["Ga", 0.5, 0.5, 0.504], ["Ga", 0.6667, 0.8333, 0.504], ["Ga", 0.5, 0.0, 0.504], ["Ga", 0.6667, 0.3333, 0.504], ["Ga", 0.8333, 0.6667, 0.504], ["Ga", 0.8333, 0.1667, 0.504], ["N", 0.1667, 0.6667, 0.4899], ["N", 0.3333, 1.0, 0.4899], ["N", 0.1667, 0.1667, 0.4899], ["N", 0.3333, 0.5, 0.4899], ["N", 0.5, 0.8333, 0.4899], ["N", 0.5, 0.3333, 0.4899], ["N", 0.6667, 0.6667, 0.4899], ["N", 0.8333, 1.0, 0.4899], ["N", 0.6667, 0.1667, 0.4899], ["N", 0.8333, 0.5, 0.4899], ["N", 0.0, 0.8333, 0.4899], ["N", 1.0, 0.3333, 0.4899], ["Ga", 0.1667, 0.6667, 0.4468], ["Ga", 0.3333, 1.0, 0.4468], ["Ga", 0.1667, 0.1667, 0.4468], ["Ga", 0.3333, 0.5, 0.4468], ["Ga", 0.5, 0.8333, 0.4468], ["Ga", 0.5, 0.3333, 0.4468], ["Ga", 0.6667, 0.6667, 0.4468], ["Ga", 0.8333, 1.0, 0.4468], ["Ga", 0.6667, 0.1667, 0.4468], ["Ga", 0.8333, 0.5, 0.4468], ["Ga", 0.0, 0.8333, 0.4468], ["Ga", 1.0, 0.3333, 0.4468], ["N", 0.0, 0.5, 0.4327], ["N", 0.1667, 0.8333, 0.4327], ["N", 0.0, 0.0, 0.4327], ["N", 0.1667, 0.3333, 0.4327], ["N", 0.3333, 0.6667, 0.4327], ["N", 0.3333, 0.1667, 0.4327], ["N", 0.5, 0.5, 0.4327], ["N", 0.6667, 0.8333, 0.4327], ["N", 0.5, 0.0, 0.4327], ["N", 0.6667, 0.3333, 0.4327], ["N", 0.8333, 0.6667, 0.4327], ["N", 0.8333, 0.1667, 0.4327], ["Ga", 0.0, 0.5, 0.3895], ["Ga", 0.1667, 0.8333, 0.3895], ["Ga", 0.0, 0.0, 0.3895], ["Ga", 0.1667, 0.3333, 0.3895], ["Ga", 0.3333, 0.6667, 0.3895], ["Ga", 0.3333, 0.1667, 0.3895], ["Ga", 0.5, 0.5, 0.3895], ["Ga", 0.6667, 0.8333, 0.3895], ["Ga", 0.5, 0.0, 0.3895], ["Ga", 0.6667, 0.3333, 0.3895], ["Ga", 0.8333, 0.6667, 0.3895], ["Ga", 0.8333, 0.1667, 0.3895], ["N", 0.1667, 0.6667, 0.3754], ["N", 0.3333, 1.0, 0.3754], ["N", 0.1667, 0.1667, 0.3754], ["N", 0.3333, 0.5, 0.3754], ["N", 0.5, 0.8333, 0.3754], ["N", 0.5, 0.3333, 0.3754], ["N", 0.6667, 0.6667, 0.3754], ["N", 0.8333, 1.0, 0.3754], ["N", 0.6667, 0.1667, 0.3754], ["N", 0.8333, 0.5, 0.3754], ["N", 0.0, 0.8333, 0.3754], ["N", 1.0, 0.3333, 0.3754], ["H", 0.3333, 1.0, 0.3529], ["H", 0.1667, 0.1667, 0.3529], ["H", 0.3333, 0.5, 0.3529], ["H", 0.5, 0.8333, 0.3529], ["H", 0.6667, 0.6667, 0.3529], ["H", 0.6667, 0.1667, 0.3529], ["H", 0.8333, 0.5, 0.3529], ["H", 0.0, 0.8333, 0.3529], ["H", 1.0, 0.3333, 0.3529], ["Ga", 0.0026, 0.5006, 0.0014], ["Ga", 0.1689, 0.8399, 0.9976], ["Ga", 0.0004, 0.9995, 0.9981], ["Ga", 0.1646, 0.3314, 0.9985], ["Ga", 0.3348, 0.6698, 0.9991], ["Ga", 0.3394, 0.1703, 0.0012], ["Ga", 0.5016, 0.5014, 0.0008], ["Ga", 0.6695, 0.8314, 0.9985], ["Ga", 0.4998, 0.9987, 0.9978], ["Ga", 0.6717, 0.333, 0.0012], ["Ga", 0.8379, 0.6627, 0.9998], ["Ga", 0.832, 0.1655, 0.9987], ["N", 0.1702, 0.6729, 0.0131], ["N", 0.3366, 0.0015, 0.0138], ["N", 0.1674, 0.1662, 0.013], ["N", 0.3319, 0.5004, 0.013], ["N", 0.5029, 0.8331, 0.0129], ["N", 0.5053, 0.3367, 0.0146], ["N", 0.6709, 0.6661, 0.0139], ["N", 0.8351, 0.9995, 0.0129], ["N", 0.6656, 0.1632, 0.0137], ["N", 0.8363, 0.4986, 0.0153], ["N", 0.002, 0.8353, 0.0132], ["N", 0.9992, 0.3308, 0.0141], ["Ga", 0.1676, 0.6685, 0.0566], ["Ga", 0.334, 0.9997, 0.0567], ["Ga", 0.1661, 0.1664, 0.0566], ["Ga", 0.3326, 0.5, 0.0567], ["Ga", 0.5007, 0.8336, 0.0564], ["Ga", 0.501, 0.334, 0.0575], ["Ga", 0.6677, 0.667, 0.0569], ["Ga", 0.8337, 0.9999, 0.0564], ["Ga", 0.6663, 0.1655, 0.0568], ["Ga", 0.8336, 0.5001, 0.0577], ["Ga", 0.0007, 0.834, 0.0565], ["Ga", 0.9996, 0.3324, 0.0569], ["N", 0.0, 0.5, 0.0714], ["N", 0.1667, 0.8333, 0.0714], ["N", 0.0, 0.0, 0.0714], ["N", 0.1667, 0.3333, 0.0714], ["N", 0.3333, 0.6667, 0.0714], ["N", 0.3333, 0.1667, 0.0714], ["N", 0.5, 0.5, 0.0714], ["N", 0.6667, 0.8333, 0.0714], ["N", 0.5, 0.0, 0.0714], ["N", 0.6667, 0.3333, 0.0714], ["N", 0.8333, 0.6667, 0.0714], ["N", 0.8333, 0.1667, 0.0714], ["Ga", 0.0, 0.5, 0.1145], ["Ga", 0.1667, 0.8333, 0.1145], ["Ga", 0.0, 0.0, 0.1145], ["Ga", 0.1667, 0.3333, 0.1145], ["Ga", 0.3333, 0.6667, 0.1145], ["Ga", 0.3333, 0.1667, 0.1145], ["Ga", 0.5, 0.5, 0.1145], ["Ga", 0.6667, 0.8333, 0.1145], ["Ga", 0.5, 0.0, 0.1145], ["Ga", 0.6667, 0.3333, 0.1145], ["Ga", 0.8333, 0.6667, 0.1145], ["Ga", 0.8333, 0.1667, 0.1145], ["N", 0.1667, 0.6667, 0.1286], ["N", 0.3333, 1.0, 0.1286], ["N", 0.1667, 0.1667, 0.1286], ["N", 0.3333, 0.5, 0.1286], ["N", 0.5, 0.8333, 0.1286], ["N", 0.5, 0.3333, 0.1286], ["N", 0.6667, 0.6667, 0.1286], ["N", 0.8333, 1.0, 0.1286], ["N", 0.6667, 0.1667, 0.1286], ["N", 0.8333, 0.5, 0.1286], ["N", 0.0, 0.8333, 0.1286], ["N", 1.0, 0.3333, 0.1286], ["Ga", 0.1667, 0.6667, 0.1718], ["Ga", 0.3333, 1.0, 0.1718], ["Ga", 0.1667, 0.1667, 0.1718], ["Ga", 0.3333, 0.5, 0.1718], ["Ga", 0.5, 0.8333, 0.1718], ["Ga", 0.5, 0.3333, 0.1718], ["Ga", 0.6667, 0.6667, 0.1718], ["Ga", 0.8333, 1.0, 0.1718], ["Ga", 0.6667, 0.1667, 0.1718], ["Ga", 0.8333, 0.5, 0.1718], ["Ga", 0.0, 0.8333, 0.1718], ["Ga", 1.0, 0.3333, 0.1718], ["N", 0.0, 0.5, 0.1859], ["N", 0.1667, 0.8333, 0.1859], ["N", 0.0, 0.0, 0.1859], ["N", 0.1667, 0.3333, 0.1859], ["N", 0.3333, 0.6667, 0.1859], ["N", 0.3333, 0.1667, 0.1859], ["N", 0.5, 0.5, 0.1859], ["N", 0.6667, 0.8333, 0.1859], ["N", 0.5, 0.0, 0.1859], ["N", 0.6667, 0.3333, 0.1859], ["N", 0.8333, 0.6667, 0.1859], ["N", 0.8333, 0.1667, 0.1859], ["Ga", 0.0, 0.5, 0.229], ["Ga", 0.1667, 0.8333, 0.229], ["Ga", 0.0, 0.0, 0.229], ["Ga", 0.1667, 0.3333, 0.229], ["Ga", 0.3333, 0.6667, 0.229], ["Ga", 0.3333, 0.1667, 0.229], ["Ga", 0.5, 0.5, 0.229], ["Ga", 0.6667, 0.8333, 0.229], ["Ga", 0.5, 0.0, 0.229], ["Ga", 0.6667, 0.3333, 0.229], ["Ga", 0.8333, 0.6667, 0.229], ["Ga", 0.8333, 0.1667, 0.229], ["N", 0.1667, 0.6667, 0.2431], ["N", 0.3333, 1.0, 0.2431], ["N", 0.1667, 0.1667, 0.2431], ["N", 0.3333, 0.5, 0.2431], ["N", 0.5, 0.8333, 0.2431], ["N", 0.5, 0.3333, 0.2431], ["N", 0.6667, 0.6667, 0.2431], ["N", 0.8333, 1.0, 0.2431], ["N", 0.6667, 0.1667, 0.2431], ["N", 0.8333, 0.5, 0.2431], ["N", 0.0, 0.8333, 0.2431], ["N", 1.0, 0.3333, 0.2431], ["H", 0.3333, 1.0, 0.2656], ["H", 0.1667, 0.1667, 0.2656], ["H", 0.3333, 0.5, 0.2656], ["H", 0.5, 0.8333, 0.2656], ["H", 0.6667, 0.6667, 0.2656], ["H", 0.6667, 0.1667, 0.2656], ["H", 0.8333, 0.5, 0.2656], ["H", 0.0, 0.8333, 0.2656], ["H", 1.0, 0.3333, 0.2656], ["O", 0.3169, 0.6768, 0.6578], ["O", 0.1175, 0.7489, 0.8003], ["O", 0.6776, 0.8404, 0.662], ["O", 0.4914, 0.5267, 0.6573], ["O", 0.9405, 0.3997, 0.8468], ["Er", 0.3565, 0.3583, 0.6834], ["O", 0.4924, 0.9842, 0.957], ["Sc", 0.5968, 0.8047, 0.7474], ["O", 0.7927, 0.066, 0.898], ["O", 0.3854, 0.7686, 0.757], ["O", 0.1587, 0.8599, 0.7477], ["O", 0.2884, 0.3538, 0.731], ["O", 0.5164, 0.5079, 0.8509], ["Sc", 0.9928, 0.5994, 0.8279], ["O", 0.5101, 0.0136, 0.6573], ["O", 0.7969, 0.5679, 0.8315], ["Sc", 0.6552, 0.0829, 0.9292], ["Sc", 0.1656, 0.6699, 0.6812], ["Sc", 0.8081, 0.226, 0.8707], ["O", 0.9299, 0.1607, 0.7225], ["O", 0.2046, 0.5336, 0.78], ["O", 0.6091, 0.1841, 0.8418], ["O", 0.0026, 0.9984, 0.9552], ["Sc", 0.7518, 0.144, 0.7434], ["O", 0.4813, 0.6728, 0.7112], ["Sc", 0.3772, 0.9407, 0.7425], ["O", 0.1318, 0.1363, 0.9021], ["Sc", 0.1575, 0.4973, 0.9372], ["Er", 0.4944, 0.6495, 0.9326], ["O", 0.488, 0.844, 0.8278], ["Er", 0.1153, 0.9834, 0.8719], ["O", 0.3045, 0.8506, 0.7018], ["O", 0.8562, 0.148, 0.6619], ["O", 0.9225, 0.634, 0.7265], ["O", 0.1567, 0.6392, 0.905], ["O", 0.671, 0.8084, 0.9581], ["Sc", 0.947, 0.8266, 0.7351], ["Er", 0.7992, 0.4923, 0.6905], ["O", 0.7341, 0.7948, 0.8344], ["O", 0.7775, 0.295, 0.7117], ["O", 0.5143, 0.6245, 0.7695], ["Sc", 0.8789, 0.9946, 0.6854], ["O", 0.0582, 0.0069, 0.7135], ["Er", 0.6341, 0.8908, 0.8669], ["Sc", 0.5338, 0.3582, 0.9395], ["O", 0.3055, 0.5034, 0.9028], ["O", 0.9344, 0.805, 0.8902], ["O", 0.1427, 0.327, 0.9578], ["O", 0.6844, 0.2451, 0.9019], ["Sc", 0.5911, 0.0355, 0.8085], ["O", 0.5822, 0.4121, 0.7876], ["O", 0.9762, 0.9355, 0.7712], ["Er", 0.2042, 0.9852, 0.6854], ["Sc", 0.1736, 0.9458, 0.788], ["Er", 0.7149, 0.3569, 0.8093], ["O", 0.3181, 0.1701, 0.8504], ["O", 0.4428, 0.2699, 0.9025], ["Sc", 0.1458, 0.501, 0.8749], ["O", 0.1322, 0.8067, 0.6577], ["O", 0.5812, 0.4499, 0.7083], ["O", 0.0718, 0.0033, 0.8253], ["Er", 0.4616, 0.3215, 0.7493], ["O", 0.0105, 0.5019, 0.9611], ["O", 0.1877, 0.8821, 0.9573], ["O", 0.1688, 0.3394, 0.6629], ["O", 0.8167, 0.1494, 0.9581], ["O", 0.7098, 0.9717, 0.775], ["O", 0.6704, 0.1949, 0.7772], ["O", 0.2735, 0.9845, 0.9], ["O", 0.504, 0.9528, 0.896], ["Er", 0.4892, 0.8397, 0.6821], ["O", 0.0394, 0.2116, 0.7928], ["Er", 0.868, 0.983, 0.8083], ["Sc", 0.2067, 0.0575, 0.9367], ["O", 0.8598, 0.6518, 0.9598], ["Er", 0.8362, 0.7936, 0.9334], ["Er", 0.6044, 0.5956, 0.8099], ["O", 0.6674, 0.3345, 0.6583], ["Sc", 0.3164, 0.7478, 0.8034], ["O", 0.4069, 0.1326, 0.7221], ["Er", 0.7303, 0.64, 0.8718], ["Er", 0.3126, 0.8402, 0.9261], ["Sc", 0.2119, 0.2058, 0.8183], ["Er", 0.9811, 0.1701, 0.9281], ["O", 0.2689, 0.1682, 0.7779], ["O", 0.7002, 0.529, 0.9129], ["O", 0.3307, 0.6697, 0.9564], ["Sc", 0.3223, 0.5586, 0.7432], ["O", 0.9957, 0.3563, 0.9047], ["O", 0.9375, 0.4724, 0.7917], ["O", 0.7958, 0.6511, 0.6624], ["O", 0.498, 0.4977, 0.9597], ["O", 0.344, 0.1752, 0.6615], ["Sc", 0.4729, 0.1359, 0.8788], ["Er", 0.9916, 0.3285, 0.6892], ["Er", 0.0682, 0.6188, 0.756], ["O", 0.7695, 0.0725, 0.8369], ["O", 0.1841, 0.6076, 0.8362], ["Er", 0.0951, 0.1579, 0.7495], ["O", 0.6821, 0.3364, 0.9601], ["O", 0.359, 0.1945, 0.9608], ["Sc", 0.6392, 0.6555, 0.6867], ["O", 0.6484, 0.75, 0.8983], ["O", 0.9842, 0.4973, 0.6628], ["O", 0.0164, 0.9924, 0.6588], ["O", 0.1878, 0.3519, 0.843], ["O", 0.7678, 0.8204, 0.7181], ["Er", 0.8489, 0.4722, 0.9312], ["Sc", 0.077, 0.3981, 0.811], ["Er", 0.5694, 0.172, 0.6889], ["O", 0.1395, 0.5349, 0.7182], ["O", 0.3773, 0.9626, 0.7898], ["O", 0.5845, 0.9944, 0.7208], ["Er", 0.3429, 0.3565, 0.8766]]}, "definitions": "The barrier for holes is the channel's valence edge less the insulator's, and that for electrons is the insulator's conduction edge less the channel's. By our own rule, the glass's valence edge passes over one filled level for every 20 anions, which in oxides usually puts it 0.2 to 0.7 eV under the highest, and with nitrogen can put it further. Its conduction edge passes over up to as many empty levels that are spread over fewer than ten atoms.", "run_times": ["r²SCAN and HSE06 on the channel's crystal in our DFT code (4 atoms): 11 s on 16 vCPUs (Intel Xeon).", "melt, quench and vibrations of the glass with PET-MAD, 6 runs (100 atoms): 2,528 to 2,619 s each on 4 vCPUs (AMD EPYC).", "r²SCAN relaxation of the glass in our DFT code, 6 runs (100 atoms): 196 to 622 s each on 16 vCPUs (Intel Xeon).", "levels of the glass in our DFT code, once with HSE06 and twice with dielectric-dependent PBE0, 6 runs (100 atoms): 238 to 430 s each on 16 vCPUs (AMD EPYC, Intel Xeon).", "melt and quench of the insulator on the channel with PET-MAD, 10 runs (282 atoms): 744 to 2,513 s each on 16 vCPUs (AMD EPYC, Intel Xeon).", "r²SCAN relaxation of the stack in our DFT code, 10 runs (372 atoms): 472 to 1,473 s each on 16 vCPUs (AMD EPYC, Intel Xeon)."]}